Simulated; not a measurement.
{"formula": "Pd8Ag", "space_group": "I4/mmm", "property": "orbital make-up of the electronic states", "method": {"name": "r²SCAN, with Löwdin's projections of the states", "program": "our DFT code", "known_error": "In our tests on 61 crystals, our DFT code and VASP agreed within 0.05 eV on a centre and 1 point on a share nine times in ten, but another choice of orbitals often changes a share by 10 to 60% of itself, and typically moves a centre by 0.1 eV, or by 0.3 for an early metal's d and 0.7 for a metal's p."}, "notes": ["Our DFT code projects the states on free atoms' orbitals, made orthogonal by Löwdin's method, and our own script averages over energy, so counts and shares are approximate.", "A shell's centre is the mean energy of the middle 80% of its filled states, over all its element's atoms, and its marks are the means around their 10% and 90% points. Its count includes its share of the bonds, so a formally empty shell has one too.", "Energies are from the Fermi level, and states are counted down to −12 eV. A shell may have gaps between its marks, so its centre is a mean and needn't be a level. Weight in a distant band can pull a mark far out, and the centre too.", "Densities of states are of both spins, and are converged to about 5%, except beside narrow peaks and in dips. Those at the Fermi level are averaged over about 0.1 eV, so beside a steep edge they take in its tail.", "The rest of the states lies in shells that aren't named, such as most elements' outer s, or in no orbital, as between the atoms. Most metals' empty p shells aren't projected on, so their neighbours' counts and shares take in part of that weight."], "caution": "The crystal's structure or ground state is in some doubt; see the notes after the results.", "values": {"filled_shells": {"Pd 4d": {"electrons_per_atom": 9.3, "centre_eV": -2.38, "lower_mark_eV": -4.5, "upper_mark_eV": -0.4}, "Ag 4d": {"electrons_per_atom": 9.8, "centre_eV": -4.16, "lower_mark_eV": -5.2, "upper_mark_eV": -1.8}}, "states_at_the_fermi_level_per_eV_per_atom": 1.37, "mean_states_per_eV_per_atom_in_ranges_from_the_fermi_level": {"−1.5 to 0 eV": 1.85, "−0.3 to 0 eV": 1.94, "0 to 0.3 eV": 0.89, "0 to 1.5 eV": 0.41}, "shares_at_the_fermi_level_percent": {"Pd 4d": 92, "Ag 4d": 2, "the rest": 6}, "states_at_the_fermi_level_per_eV_per_atom_of_its_element": {"Pd 4d": 1.42, "Ag 4d": 0.24}}, "structure": {"cell": {"a": 8.336, "c": 3.933}, "sites": [["Pd", "8h", 0.3324, 0.3324, 0], ["Pd", "8i", 0.334, 0, 0], ["Ag", "2a", 0, 0, 0]], "relaxed_in": "r²SCAN", "starting_structure": "a calculated one from the Alexandria database"}, "ground_state": {"method": "r²SCAN", "program": "our DFT code", "energy_above_hull_meV_per_atom": 13, "magnetic_order": "ferromagnetic", "kind_of_order_is_decided_in_this_method": false}, "notes_on_the_results": {"notes": ["Within 1.5 eV of the Fermi level the density of states, per eV and atom and averaged over about 0.1 eV, is highest (2.41) at −0.35 eV. Within 1.5 eV of the Fermi level it is lowest (0.22) at +0.85 eV.", "The remaining notes are on the crystal's structure and ground state.", "The magnetic order is undecided, since the lowest states are too close to rank with confidence. DFT often gives a metal weak moments that the real one lacks, so this one's may not be real."]}, "run_times": {"this_property": ["Our DFT code, r²SCAN single point with density of states, 2 runs (9 atoms, 18×18×18 k-mesh for the density of states, spin-polarised): 75 s (10×10×10 k-mesh) and 2.2 min (15×15×15 k-mesh) on 16 vCPUs (AMD EPYC)."]}}